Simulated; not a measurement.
{"title": "GaCl(g) → GaCl*, on H-covered GaN(0001)-2×2 with N adatoms", "sort": "adsorption of a growth species", "process": "epitaxy on GaN from the vapour, or its doping, pretreatment or contamination", "equation": "GaCl(g) → GaCl*", "surface": "H-covered GaN(0001)-2×2 with N adatoms: the face that ends in Ga, with one adatom over a hollow and one rest atom in each 2×2 unit. Each dangling bond bears H. In the equation, * marks a group on the surface.", "molecules": ["gallium monochloride"], "series": [{"series": "adsorption of a growth species, as the reaction changes (crystal: GaN; face: (0001)-2×2 with N adatoms; cover: H)", "what_changes": "the reaction", "here": "GaCl(g) → GaCl*"}, {"series": "adsorption of a growth species, as the face changes (reaction: GaCl(g) → GaCl*; crystal: GaN; cover: H)", "what_changes": "the face", "here": "(0001)-2×2 with N adatoms"}, {"series": "adsorption of a growth species, as the crystal changes (reaction: GaCl(g) → GaCl*; face: (0001)-2×2 with N adatoms; cover: H)", "what_changes": "the crystal", "here": "GaN"}], "method": {"slab": "The slab has 8 atomic layers, and was built at the bulk's r²SCAN+rVV10 lattice constants. Its lowest two layers are held, as is the underside's ending of H on three dangling bonds in four and BF₃ on the fourth. The top's reconstruction and cover were chosen, and weren't tested against others. For this record DFT relaxed all but the 45 held atoms of the slab's 126 (Ga₄₈B₃N₅₁H₁₅F₉), in a periodic cell of 11.01 by 11.01 Å at 120° (1.05 nm²) that is 27.5 Å high.", "dft": "Plane-wave PAW DFT in our DFT code, with a cutoff of 570 eV (around which the plane waves fade out), a 2×2 mesh of k-points shifted from Γ by 0.5 and 0.5 of a step, Gaussian smearing of 0.02 eV and a dipole correction. Each gas is one molecule in a box, at the same cutoff. Structures were converged on r²SCAN+rVV10's own forces, to 0.03 eV/Å unless a doubt says otherwise, by our optimiser, in which a learned potential only chooses the next point. Each energy is then a single point with a search for lower electronic states, magnetic ones included. The values in HSE06-D3(BJ), rev-vdW-DF2, RPBE and ωB97M-V are such single points on r²SCAN+rVV10's structures, and not those methods' own minima or saddles. RPBE has no dispersion term, so can put a state that dispersion binds, as it does a large adsorbed molecule, far too high.", "search": "Where a state's sites or forms were searched, that was done with the potential PET-MAD (PET-MAD-S 1.6, learned from r²SCAN without spin), with D3(BJ) added. DFT relaxed the lowest few, and its lowest is given, passing over any that were seen to have split or swapped atoms. A lower form may exist."}, "known_errors": ["This sort of step hasn't been checked against measurements. Where 17 of our saddles' energies from the gas were set against experiments, mostly for small molecules on silicon and metals, r²SCAN+rVV10 was off by 0.38 eV on average (70% of their mean size), and too low in 16. On the same structures the error was 0.30 eV (55%) in rev-vdW-DF2, 0.28 eV (51%) in RPBE.", "On our structures, mostly of non-metals, VASP's single points repeated 133 of r²SCAN+rVV10's barriers to 0.008 eV on average (1% of their mean size), and 159 reaction energies to 0.012 eV (1%). A finer k-mesh moved such values by under 0.01 eV on average (under 1%), and by 0.17 eV at most.", "Energies are electronic ones, extrapolated to no smearing, with no zero-point, thermal or entropy terms and no spin–orbit coupling. They hold for this slab and coverage, and the slab's size wasn't varied for this case."], "doubts": ["Some of these results are doubtful; see the notes after them."], "values": [{"quantity": "adsorption energy", "definition": "The energy with the molecule in the lowest place that was found, less that of the surface and the molecule apart, so it's negative where it binds. No path from the gas was calculated.", "eV": {"r²SCAN+rVV10": -1.76, "HSE06-D3(BJ)": -1.84, "rev-vdW-DF2": -1.29, "RPBE": -0.82, "ωB97M-V": -1.63}, "agreement": "The slab's 4 methods with dispersion agree on the sign, and span 0.55 eV, or 31% of r²SCAN+rVV10's value. RPBE, without dispersion, has the same sign as r²SCAN+rVV10."}], "states": {"about": "All of these are r²SCAN+rVV10's, unless a key names another method. An atom's number is its place in the cell, and a bonded neighbour is any atom within about 1.3 times the sum of the covalent radii, which at a saddle can be a mere contact. A slab's gap and edges are those of the whole thin slab at its k-points, surface states and underside included, so they aren't the material's own. Those points omit Γ, so they can overstate even the slab's gap, and serve only to compare states. Where a molecule has no bound empty level, its LUMO is a state of its box. The dipole is the whole cell's, and is positive where its positive end is on top.", "each": [{"state": "the surface", "formula": "Ga₄₈B₃N₅₁H₁₅F₉", "forms_relaxed_by_dft": 1, "gap_eV": {"r²SCAN+rVV10": 2.74, "HSE06-D3(BJ)": 3.58}, "band_edges_from_the_vacuum_eV": {"r²SCAN+rVV10": {"highest_filled": -5.55, "lowest_empty": -2.81}, "HSE06-D3(BJ)": {"highest_filled": -6.02, "lowest_empty": -2.44}}, "dipole_e_Å": 1.58}, {"state": "GaCl in the gas", "formula": "GaCl", "bonded_neighbours_Å": {"Ga1": "Cl2 2.20", "Cl2": "Ga1 2.20"}, "bader_charges_e": {"Ga1": 0.65, "Cl2": -0.65}, "homo_lumo_gap_eV": {"r²SCAN+rVV10": 4.64, "HSE06-D3(BJ)": 5.15}}, {"state": "GaCl on the surface", "formula": "Ga₄₉B₃N₅₁H₁₅ClF₉", "forms_relaxed_by_dft": 4, "bonded_neighbours_Å": {"Ga127": "N119 1.92, Cl128 2.15, Ga7 2.41", "Cl128": "Ga127 2.15"}, "bader_charges_e": {"Ga127": 0.91, "Cl128": -0.61}, "gap_eV": {"r²SCAN+rVV10": 2.66, "HSE06-D3(BJ)": 3.4}, "band_edges_from_the_vacuum_eV": {"r²SCAN+rVV10": {"highest_filled": -6.16, "lowest_empty": -3.51}, "HSE06-D3(BJ)": {"highest_filled": -6.55, "lowest_empty": -3.15}}, "dipole_e_Å": 1.11, "positions_Å": "Ga7 0.82 4.77 16.47; N119 3.45 4.77 17.98; Ga127 1.68 4.76 18.72; Cl128 1.72 4.75 20.87"}]}, "notes_on_the_results": {"doubts": ["With the molecule on it, the slab's own Ga7–N119 parted, so the adsorption energy includes that opening."]}, "run_times": ["relaxations with the learned potential PET-MAD and D3(BJ) (128 atoms): 164 s on 8 vCPUs (Intel Xeon).", "r²SCAN+rVV10 relaxation in our DFT code, with the learned potential PET-MAD choosing the steps, 5 runs (126 to 128 atoms): 93 to 426 s each on 16 vCPUs (AMD EPYC).", "r²SCAN+rVV10 single point in our DFT code, with a search for lower electronic states, 5 runs (126 to 128 atoms): 183 to 223 s each on 16 vCPUs (AMD EPYC).", "rev-vdW-DF2 single point in our DFT code, with a search for lower electronic states, 2 runs (126 to 128 atoms): 105 to 129 s each on 16 vCPUs (AMD EPYC).", "RPBE single point in our DFT code, with a search for lower electronic states, 2 runs (126 to 128 atoms): 141 to 219 s each on 16 vCPUs (AMD EPYC, Intel Xeon).", "HSE06-D3(BJ) single point in our DFT code, with a search for lower electronic states, 2 runs (126 to 128 atoms): 24 to 32 s each on one H200.", "ωB97M-V single point in our DFT code, with a search for lower electronic states (126 atoms): 58 s on one H200.", "r²SCAN+rVV10 relaxation of a molecule in our DFT code, with the learned potential PET-MAD choosing the steps (2 atoms): 22 s on 8 vCPUs (AMD EPYC).", "r²SCAN+rVV10 single point of a molecule in our DFT code, with a search for lower electronic states (2 atoms): 35 s on 8 vCPUs (AMD EPYC).", "rev-vdW-DF2 single point of a molecule in our DFT code, with a search for lower electronic states (2 atoms): 21 s on 8 vCPUs (AMD EPYC).", "RPBE single point of a molecule in our DFT code, with a search for lower electronic states (2 atoms): 11 s on 8 vCPUs (AMD EPYC).", "HSE06-D3(BJ) single point of a molecule in our DFT code, with a search for lower electronic states (2 atoms): 19 s on 8 vCPUs (AMD EPYC).", "ωB97M-V single point of a molecule in our DFT code, with a search for lower electronic states (2 atoms): 43 s on 8 vCPUs (AMD EPYC).", "ωB97M-V single point in our DFT code, with a search for lower electronic states (128 atoms): 69 s on one H100."]}